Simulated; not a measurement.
{"formula": "Ca(HF2)2", "space_group": "Fddd", "property": "Seebeck coefficient against doping and temperature", "of": {"carriers": "electrons"}, "method": {"name": "Boltzmann equation at a constant relaxation time, on r²SCAN's bands with spin–orbit coupling", "program": "The DFT code and BoltzTraP2 26.3.1", "known_error": "In our only tests with gaps over 1 eV in r²SCAN, on three oxides and TiCoSb, whose gaps reach 2.2 eV, it fell short of all 14 measured coefficients, typically by a third."}, "notes": ["BoltzTraP2 interpolated the bands from 118 k-points that symmetry leaves distinct, and misses further points near the edges by about 1 meV.", "Each mass is that of one parabolic band with as many electrons and the same conductivity or Seebeck coefficient.", "The values without an axis are for grains of all orientations side by side.", "While one sign of carrier conducts, the coefficient depends on how the relaxation time changes with energy, and not on its length. The second set of values has scattering in proportion to the density of states, which in doped crystals missed measurements by more, nearly always falling short, and sometimes had the wrong sign.", "The highest power factor is sought among the dopings of 10¹⁷ to 10²¹ per cm³ that give the coefficient the carriers' own sign, and leave the Fermi level within 0.5 eV of the gap.", "Doping only moves the Fermi level in the static crystal's bands, which is crude at 10²¹ per cm³. Phonon drag and polarons are left out, and whether the crystal can be so doped or so heated isn't calculated.", "The remaining notes are on the crystal's structure and ground state.", "The gap of a halide in r²SCAN is typically 25 to 35% too narrow, by our tests."], "caution": "Some of these results are doubtful; see the notes after them.", "values": {"net_doping_per_cm3": [1e+18, 1e+19, 1e+20, 1e+21], "seebeck_coefficient_microvolt_per_K": {"300 K": [-423, -231, -78, null], "600 K": [-513, -317, -138, null], "900 K": [-566, -369, -182, null]}, "seebeck_coefficient_with_scattering_by_density_of_states_microvolt_per_K": {"300 K": [-374, -188, -53, null], "600 K": [-466, -271, -102, null], "900 K": [-518, -322, -140, null]}, "seebeck_coefficient_by_axis_microvolt_per_K": {"a": {"300 K": [-423, -231, -78, null], "600 K": [-513, -316, -138, null], "900 K": [-565, -368, -181, null]}, "b": {"300 K": [-423, -231, -78, null], "600 K": [-513, -317, -138, null], "900 K": [-566, -369, -182, null]}, "c": {"300 K": [-423, -231, -78, null], "600 K": [-513, -317, -139, null], "900 K": [-567, -370, -183, null]}}, "conductivity_over_relaxation_time_1e18_per_ohm_m_s": {"300 K": [0.048, 0.48, 4.7, null], "600 K": [0.047, 0.47, 4.7, null], "900 K": [0.046, 0.46, 4.6, null]}, "conductivity_over_relaxation_time_by_axis_1e18_per_ohm_m_s": {"a": {"300 K": [0.049, 0.48, 4.7, null], "600 K": [0.048, 0.48, 4.7, null], "900 K": [0.047, 0.47, 4.6, null]}, "b": {"300 K": [0.049, 0.48, 4.8, null], "600 K": [0.048, 0.48, 4.7, null], "900 K": [0.047, 0.47, 4.6, null]}, "c": {"300 K": [0.047, 0.47, 4.6, null], "600 K": [0.046, 0.46, 4.6, null], "900 K": [0.046, 0.46, 4.5, null]}}, "fermi_level_above_the_conduction_band_bottom_eV": {"300 K": [-0.06, 0.0, 0.13, null], "600 K": [-0.18, -0.05, 0.11, null], "900 K": [-0.32, -0.13, 0.08, null]}, "conductivity_mass_in_electron_masses": {"300 K": [0.59, 0.59, 0.6, null], "600 K": [0.6, 0.6, 0.61, null], "900 K": [0.61, 0.61, 0.62, null]}, "seebeck_mass_in_electron_masses": {"300 K": [0.58, 0.58, 0.58, null], "600 K": [0.58, 0.58, 0.59, null], "900 K": [0.59, 0.59, 0.59, null]}, "highest_power_factor_over_relaxation_time_1e10_W_per_m_K2_s": {"300 K": 3.2, "600 K": 8.9, "900 K": 16}, "doping_at_that_power_factor_per_cm3": {"300 K": 4e+19, "600 K": 1e+20, "900 K": 2e+20}, "seebeck_coefficient_at_that_power_factor_microvolt_per_K": {"300 K": -130, "600 K": -133, "900 K": -134}, "gap_of_these_bands_eV": 8.67}, "structure": {"origin_choice": 2, "cell": {"a": 5.543, "b": 10.102, "c": 10.517}, "sites": [["Ca", "8a", 0.125, 0.125, 0.125], ["H", "16g", 0.125, 0.125, 0.5053], ["F", "32h", 0.0359, 0.3054, 0.9932]], "relaxed_in": "r²SCAN", "starting_structure": "a calculated one from the Materials Project"}, "ground_state": {"method": "r²SCAN", "program": "dft", "energy_above_hull_meV_per_atom": 0, "magnetic_order": "none"}, "notes_on_the_results": {"notes": ["The bands have a gap of 8.67 eV, against a gap of 8.67 eV without spin–orbit coupling.", "Within 0.3 eV of their bottom, the conduction bands have minima at Γ (one valley).", "A null Seebeck coefficient at one doping is where the Fermi level would lie over 0.5 eV beyond the gap, which wasn't calculated."]}, "run_times": {"this_property": ["r²SCAN+SOC single point with band energies, 3 runs (14 atoms, 4×4×4 k-mesh): from 7 s (bands at 27 k-points) to 14 s (bands at 57 k-points) on 16 vCPUs (AMD EPYC), summing to 32 s.", "BoltzTraP2, band interpolation and Boltzmann transport (14 atoms, 15 bands, 118 irreducible k-points): 9 s on 4 vCPUs (Intel Xeon).", "BoltzTraP2, band interpolation and search for valleys (14 atoms, 15 bands, 118 irreducible k-points): 3 s on 4 vCPUs (Intel Xeon).", "Together these used 9.3 vCPU-minutes."]}}